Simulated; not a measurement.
{"formula": "Fe3(SO4)4·2H2O", "space_group": "P2_1/c", "property": "refractive index and optical absorption", "method": {"name": "r²SCAN+U by independent particles, moved to HSE06's gap, without excitons, local fields, phonons or spin–orbit coupling", "program": "dft", "known_error": "We have no test on magnets, and in our tests on 54 other crystals with direct gaps over 1.2 eV, it missed the refractive index measured below the gap by 3% on average."}, "notes": ["In a magnet one shift for all transitions is crude, and those within an ion's own shell, which colour many such crystals, are missing.", "The onsets share the error of HSE06's gap. In our tests on 44 magnetic insulators of 3d metals, HSE06 missed the measured gap, mostly an edge of absorption, by 0.7 eV on average, and was usually too wide.", "The remaining notes are on the crystal's structure and ground state.", "In our tests on oxides, the gap in r²SCAN with a U missed measured ones by 0.5 eV on average, and was about as often too wide as too narrow.", "r²SCAN+U can choose the wrong magnetic order, or give one to a crystal that really has none."], "caution": "Some of these results are doubtful; see the notes after them.", "values": {"refractive_index_at_long_wavelengths": 1.81, "electronic_permittivity": 3.26, "refractive_index_at_589_nm": 1.82, "refractive_index_at_589_nm_by_polarisation": {"along b": 1.75, "at 5° from c": 1.82, "nearly perpendicular to the bc plane": 1.89}, "birefringence_at_long_wavelengths": 0.025, "birefringence_at_589_nm": 0.141, "abbe_number": null, "onset_of_direct_absorption_at_1_per_μm_eV": 1.09, "onset_above_band_gap_eV": 0.0, "onset_of_direct_absorption_at_10_per_μm_eV": 3.22, "direct_absorption_at_589_nm_per_μm": 1.2, "efficiency_of_an_ideal_solar_cell_0.5_μm_thick_by_direct_absorption_percent": 8.1}, "structure": {"cell": {"a": 5.143, "b": 14.312, "c": 9.655, "beta": 118.98}, "sites": [["Fe", "2a", 0, 0, 0], ["Fe", "4e", 0.2787, 0.154, 0.5265], ["H", "4e", 0.1144, 0.6722, 0.4364], ["H", "4e", 0.36, 0.6059, 0.4389], ["S", "4e", 0.0154, 0.6708, 0.7309], ["S", "4e", 0.4017, 0.5674, 0.1789], ["O", "4e", 0.0151, 0.0707, 0.7992], ["O", "4e", 0.0931, 0.1987, 0.6574], ["O", "4e", 0.1083, 0.6041, 0.1432], ["O", "4e", 0.1585, 0.2211, 0.9208], ["O", "4e", 0.2244, 0.6151, 0.4818], ["O", "4e", 0.3299, 0.7025, 0.8023], ["O", "4e", 0.3736, 0.0263, 0.6107], ["O", "4e", 0.4182, 0.0637, 0.1475], ["O", "4e", 0.4596, 0.131, 0.3864]], "relaxed_in": "r²SCAN+U (U = 2.5 eV on Fe)", "starting_structure": "a measured one from the Crystallography Open Database"}, "ground_state": {"method": "r²SCAN+U", "program": "dft", "energy_above_hull_meV_per_atom": 4, "magnetic_order": "antiferromagnetic"}, "notes_on_the_results": {"notes": ["Every transition is moved up by 0.48 eV, which makes the least direct gap 1.09 eV, as in HSE06. That is also its band gap.", "The transition across r²SCAN+U's least direct gap is forbidden or nearly so: its Kane energy 2|p|²/m is under 0.01 eV. The first transition at that point whose mean Kane energy is 1 eV or more lies 2.45 eV higher.", "Some polarisation reaches 1 per μm at 1.09 eV, and each has done so by 2.59 eV. But they don't all reach it at once until 3.11 eV.", "Up to 8 eV, the mean ε₂, smoothed by 0.1 eV, has 6 peaks, of which the lowest in energy and the most prominent are 0.14 at 2.1 eV, 3.2 at 3.6 eV, 1.2 at 4.6 eV and 1.2 at 6.3 eV.", "Light of 589 nm lies above the direct gap, so the index there is the real part of a complex one, which we haven't tested and which can change fast with the wavelength. The mean index rises by 0.1144 from 656 to 486 nm, for an Abbe number of 7.2, which doesn't count, since the crystal absorbs at or near those wavelengths.", "Sunlight (AM1.5G) offers 44.4 mA/cm² above the band gap of 1.09 eV, of which a film 500 nm thick on a mirror, with no reflection at its front, absorbs 11.5. With only the radiative loss of a perfect absorber with that gap, a film's efficiency would be 8.1%."]}, "run_times": {"this_property": ["HSE06 single point with band energies, 2 runs (116 atoms, 4 k-points, bands at 3 k-points, spin-polarised): 3.3 to 4.4 min each on 32 vCPUs (AMD EPYC).", "PBEsol+U single point, 2 runs (116 atoms, 3 k-points, spin-polarised): 36 to 44 s each on 4 vCPUs (Intel Xeon 6975P-C).", "PBEsol+U search for the lowest filling of the orbitals (116 atoms, 3 k-points, spin-polarised, light settings): 6.8 min on 16 vCPUs (AMD EPYC).", "r²SCAN+U single point with independent-particle optics (116 atoms, 40 k-points, 719 bands, k·p interpolation between the k-points, spin-polarised): 12 min on 16 vCPUs (AMD EPYC).", "r²SCAN+U single point with independent-particle optics (116 atoms, 40 k-points, 1 k-point for the optics, 199 empty bands, spin-polarised): 24 min on 16 vCPUs (AMD EPYC).", "Together these used 15 vCPU-hours."]}}